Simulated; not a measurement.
{"formula": "Pb7V4O8F18", "space_group": "P2_1/c", "property": "Bader charges", "method": {"name": "r²SCAN, with Bader's analysis of the density", "program": "our DFT code", "known_error": "In our tests on over 100 crystals, our DFT code's and VASP's mean charges of an element differed by 0.01 e in the median, and by about 0.3 e at most, in perchlorates, where our DFT code's match a calculation with all the electrons."}, "notes": ["Sites are numbered by element in the order of the structure's list, and are given only where an element's atoms differ by 0.05 e or more.", "A Bader charge is not an oxidation state: in a salt it's usually smaller, and in an alloy it also counts how the atoms share the space.", "Our own script averages the atoms' charges, and gives any maximum of the density on a bond between two like atoms of a non-metal or metalloid to those atoms.", "The values leave out spin–orbit coupling.", "The remaining notes are on the crystal's structure and ground state.", "In our tests on thirteen oxides of pentavalent V, the gap in r²SCAN was from 13% narrower than the measured one to 30% wider, and more often wider."], "values": {"mean_charges_e": {"Pb": 1.64, "V": 2.38, "O": -0.92, "F": -0.76}, "charges_of_unlike_sites_e": {"V1": 2.35, "V2": 2.41, "O1": -0.9, "O2": -0.99, "O3": -0.94, "O4": -0.86, "F1": -0.78, "F2": -0.78, "F3": -0.72, "F4": -0.73, "F5": -0.79, "F6": -0.76, "F7": -0.69, "F8": -0.79, "F9": -0.77}, "mean_basin_volumes_Å3": {"Pb": 20.2, "V": 6.4, "O": 14.0, "F": 13.0}}, "structure": {"cell": {"a": 10.207, "b": 7.326, "c": 15.872, "beta": 120.02}, "sites": [["Pb", "2a", 0, 0, 0], ["Pb", "4e", 0.0907, 0.0198, 0.6458], ["Pb", "4e", 0.3537, 0.6535, 0.0297], ["Pb", "4e", 0.471, 0.1738, 0.1837], ["V", "4e", 0.1997, 0.5076, 0.7706], ["V", "4e", 0.2395, 0.1393, 0.9054], ["O", "4e", 0.1416, 0.6018, 0.8396], ["O", "4e", 0.17, 0.2394, 0.2999], ["O", "4e", 0.3853, 0.5165, 0.839], ["O", "4e", 0.3989, 0.2384, 0.9768], ["F", "4e", 0.0277, 0.5107, 0.3433], ["F", "4e", 0.0886, 0.659, 0.0038], ["F", "4e", 0.1309, 0.2228, 0.4512], ["F", "4e", 0.1928, 0.6994, 0.6901], ["F", "4e", 0.2134, 0.1464, 0.1589], ["F", "4e", 0.2631, 0.5279, 0.5115], ["F", "4e", 0.3018, 0.5557, 0.3632], ["F", "4e", 0.3405, 0.0172, 0.6546], ["F", "4e", 0.4745, 0.6762, 0.6733]], "relaxed_in": "r²SCAN", "starting_structure": "a measured one from the Crystallography Open Database"}, "ground_state": {"method": "r²SCAN", "program": "our DFT code", "energy_above_hull_meV_per_atom": 0, "magnetic_order": "none"}, "run_times": {"this_property": ["Our DFT code, r²SCAN single point with Bader charges (74 atoms, 50 k-points): 73 s on 16 vCPUs (Intel Xeon)."]}}